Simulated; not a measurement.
{"formula": "Na2Al(OH)4Cl", "space_group": "P4/nmm", "property": "Bader charges", "method": {"name": "r²SCAN, with Bader's analysis of the density", "program": "our DFT code", "known_error": "In our tests on over 100 crystals, our DFT code's and VASP's mean charges of an element differed by 0.01 e in the median, and by about 0.3 e at most, in perchlorates, where our DFT code's match a calculation with all the electrons."}, "notes": ["A Bader charge is not an oxidation state: in a salt it's usually smaller, and in an alloy it also counts how the atoms share the space.", "Our own script averages the atoms' charges, and gives any maximum of the density on a bond between two like atoms of a non-metal or metalloid to those atoms.", "The remaining notes are on the crystal's structure and ground state.", "The gap in r²SCAN is typically 20 to 30% too narrow, by our tests."], "values": {"mean_charges_e": {"Na": 0.89, "Al": 2.56, "O": -1.45, "H": 0.57, "Cl": -0.81}, "mean_basin_volumes_Å3": {"Na": 8.9, "Al": 3.6, "O": 19.3, "H": 2.2, "Cl": 33.3}}, "structure": {"origin_choice": 2, "cell": {"a": 7.509, "c": 4.999}, "sites": [["Na", "4d", 0, 0, 0], ["Al", "2b", 0.75, 0.25, 0.5], ["O", "8i", 0.25, 0.5641, 0.2836], ["H", "8i", 0.25, 0.0424, 0.3926], ["Cl", "2c", 0.25, 0.25, 0.7355]], "relaxed_in": "r²SCAN", "starting_structure": "a calculated one from the Materials Project"}, "ground_state": {"method": "r²SCAN", "program": "our DFT code", "energy_above_hull_meV_per_atom": 6, "magnetic_order": "none"}, "run_times": {"this_property": ["Our DFT code, r²SCAN single point with Bader charges (24 atoms, 128 k-points): 22 s on 4 vCPUs (AMD EPYC)."]}}